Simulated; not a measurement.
{"formula": "Ba7HfN6", "space_group": "Pbcn", "property": "orbital make-up of the electronic states", "method": {"name": "r²SCAN, with Löwdin's projections of the states", "program": "our DFT code", "known_error": "In our tests on 61 crystals, our DFT code and VASP agreed within 0.05 eV on a centre and 1 point on a share nine times in ten, but another choice of orbitals often changes a share by 10 to 60% of itself, and typically moves a centre by 0.1 eV, or by 0.3 for an early metal's d and 0.7 for a metal's p."}, "notes": ["Our DFT code projects the states on free atoms' orbitals, made orthogonal by Löwdin's method, and our own script averages over energy, so counts and shares are approximate.", "A shell's centre is the mean energy of the middle 80% of its filled states, over all its element's atoms, and its marks are the means around their 10% and 90% points. Its count includes its share of the bonds, so a formally empty shell has one too.", "What a shell has below the lowest energy that is counted, as in the 2s bands of N, O and F, is left out, so its count can be short.", "Energies are from the valence-band top, and states are counted down to −12 eV, or −17 for Ba 5p. A shell may have gaps between its marks, so its centre is a mean and needn't be a level. Weight in a distant band can pull a mark far out, and the centre too.", "The shares of the highest filled and the lowest empty state are means over any states that are degenerate with them. Those within 0.3 eV can differ, since a flatter band nearby can outweigh that state.", "The rest of the states lies in shells that aren't named, such as most elements' outer s, or in no orbital, as between the atoms. At the lowest empty state it is so large that the named shells are a poor description. Most metals' empty p shells aren't projected on, so their neighbours' counts and shares take in part of that weight.", "The empty d shell of Ba is projected on for the shares, and not for the counts.", "The d shell of Ba is wide enough to take in part of the neighbours' states, so its weight in the filled states can be too high.", "These states are calculated without spin–orbit coupling, which would split Ba 5p and Hf 5d.", "The remaining notes are on the crystal's structure and ground state.", "The gap in r²SCAN is typically 20 to 30% too narrow, by our tests."], "values": {"filled_shells": {"Ba 5p": {"electrons_per_atom": 5.9, "centre_eV": -12.54, "lower_mark_eV": -13.9, "upper_mark_eV": -11.2}, "Hf 5d": {"electrons_per_atom": 2.6, "centre_eV": -1.94, "lower_mark_eV": -8.1, "upper_mark_eV": -1.0}, "N 2p": {"electrons_per_atom": 4.6, "centre_eV": -0.94, "lower_mark_eV": -1.9, "upper_mark_eV": -0.2}}, "shares_within_0.3_eV_of_the_valence_band_top_percent": {"N 2p": 79, "Ba 5d": 13, "Hf 5d": 1, "the rest": 8}, "shares_within_0.3_eV_of_the_conduction_band_bottom_percent": {"Ba 5d": 67, "N 2p": 5, "Hf 5d": 4, "the rest": 23}, "shares_of_the_highest_filled_state_percent": {"N 2p": 81, "Ba 5d": 10, "the rest": 8}, "shares_of_the_lowest_empty_state_percent": {"Ba 5d": 30, "N 2p": 3, "Hf 5d": 1, "the rest": 66}}, "structure": {"cell": {"a": 12.412, "b": 7.116, "c": 14.729}, "sites": [["Ba", "4c", 0, 0.0562, 0.25], ["Ba", "8d", 0.0194, 0.2428, 0.5246], ["Ba", "8d", 0.2149, 0.3933, 0.1174], ["Ba", "8d", 0.2446, 0.2272, 0.3709], ["Hf", "4c", 0, 0.5633, 0.25], ["N", "8d", 0.0411, 0.3912, 0.3573], ["N", "8d", 0.1255, 0.2576, 0.7124], ["N", "8d", 0.1669, 0.0655, 0.993]], "relaxed_in": "r²SCAN", "starting_structure": "a calculated one from the Materials Project"}, "ground_state": {"method": "r²SCAN", "program": "our DFT code", "energy_above_hull_meV_per_atom": 33, "magnetic_order": "none"}, "notes_on_the_results": {"notes": ["The highest energy at which Ba 5p holds most of the states is −11.43 eV, with no empty range between that and the next filled states."]}, "run_times": {"this_property": ["Our DFT code, r²SCAN single point with density of states, 2 runs (56 atoms, 36 k-points, 160-point k-mesh for the density of states): 9.5 to 9.8 min each on 16 vCPUs (Intel Xeon).", "Of these, the runs added for the analysis of the shells (methods run: r²SCAN) used 2.5 vCPU-hours.", "Of these, the runs added for the analysis of the band edges (methods run: r²SCAN) used 2.6 vCPU-hours.", "A calculation may also rest on runs that weren't added for it."]}}